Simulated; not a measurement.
{"formula": "Au4InSn2Sb", "space_group": "I4/mmm", "property": "band gap", "method": {"name": "HSE06, without phonons or spin–orbit coupling, but for the values that name the coupling", "program": "dft", "known_error": "In our tests HSE06 closed several narrow gaps, of up to 0.3 eV, and an optical one of 0.75 eV. A zero can also be false where the real crystal has a lower symmetry."}, "values": {"band_gap_eV": 0.0, "band_gap_with_spin_orbit_eV": 0.0}, "structure": {"cell": {"a": 5.695, "c": 11.356}, "sites": [["Au", "4c", 0, 0.5, 0], ["Au", "4e", 0, 0, 0.246], ["In", "2a", 0, 0, 0], ["Sn", "4d", 0, 0.5, 0.25], ["Sb", "2b", 0, 0, 0.5]], "relaxed_in": "r²SCAN", "starting_structure": "a calculated one from the Alexandria database"}, "ground_state": {"method": "r²SCAN", "program": "dft", "energy_above_hull_meV_per_atom": 45, "band_gap_eV": 0.0, "band_gap_with_spin_orbit_eV": 0.0, "magnetic_order": "none"}, "notes_on_the_results": {"notes": ["When HSE06 is made self-consistent with spin–orbit coupling, there is still no gap."]}, "run_times": {"this_property": ["HSE06 single point with band energies (8 atoms, 75 k-points, bands at 5 k-points): 17 s on 16 vCPUs (AMD EPYC).", "r²SCAN+SOC single point with band energies (8 atoms, 147 k-points, with a search for the band edges over many further k-points): 24 s on 16 vCPUs (AMD EPYC).", "HSE06+SOC single point with band energies (8 atoms, 75 k-points, bands at 1 k-point): 67 s on 32 vCPUs (AMD EPYC).", "Together these used 47 vCPU-minutes."]}}